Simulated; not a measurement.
{"formula": "TlAgUTe3", "space_group": "Cmcm", "property": "electric field gradients and quadrupole couplings", "method": {"name": "r²SCAN+rVV10", "program": "dft", "known_error": "In our tests on 74 crystals, none a known magnet or with a U, 83 quadrupole couplings lay typically 10% from the measured ones, but small ones can be far off, and in four salts with nearly degenerate d orbitals Fe's Mössbauer splittings were mostly 1.6 to 3 times too large."}, "notes": ["The gradients are for atoms at rest. Vzz is the tensor's principal value of largest size. A site's number counts its element's sites in the structure's order.", "Spin–orbit coupling is left out, which can move the gradients at and beside Tl, U and Te. In our tests it moved some heavy elements' by next to nothing, and Bi's in Bi₂Se₃ by over half.", "We haven't compared a gradient at Tl with measurement, so the known error doesn't cover it.", "The gradients are those of the magnetic state, whose order, uneven filling of the orbitals or slight distortion can give a site a gradient or an asymmetry that the structure's symmetry forbids. Where it makes a site's atoms differ, the largest is given.", "The remaining notes are on the crystal's structure and ground state.", "A partly filled 5f shell has several states in r²SCAN, and a calculation can end in one that is up to 0.1 eV per atom above the lowest, with another gap and another ranking of the magnetic orders. In our tests, r²SCAN's volumes for metals with moments on uranium ran from 4% too small to 7% too large.", "DFT can miss strong correlation in the 5f bands of uranium, so the real states at the Fermi level may be quite different.", "r²SCAN+rVV10 can give a metal moments that are too large, or that the real one lacks, and can choose the wrong order."], "caution": "Some of these results are doubtful; see the notes after them.", "values": {"sites": {"Tl": {"Vzz_1e21_V_per_m2": -2.6, "asymmetry": 0.71}, "Ag": {"Vzz_1e21_V_per_m2": -2.09, "asymmetry": 0.22, "Vzz_axis": "along c"}, "U": {"Vzz_1e21_V_per_m2": null}, "Te1": {"Vzz_1e21_V_per_m2": -10.8, "asymmetry": 0.27}, "Te2": {"Vzz_1e21_V_per_m2": 17.4, "asymmetry": 0.21}}}, "structure": {"cell": {"a": 4.404, "b": 15.089, "c": 11.399}, "sites": [["Tl", "4c", 0, 0.2413, 0.25], ["Ag", "4c", 0, 0.5362, 0.25], ["U", "4a", 0, 0, 0], ["Te", "4c", 0, 0.9208, 0.25], ["Te", "8f", 0, 0.362, 0.5482]], "relaxed_in": "r²SCAN+rVV10", "starting_structure": "a calculated one from the Open Quantum Materials Database"}, "ground_state": {"method": "r²SCAN+rVV10", "program": "dft", "energy_above_hull_meV_per_atom": 0, "magnetic_order": "antiferromagnetic"}, "notes_on_the_results": {"notes": ["In 10²¹ V/m², Vzz comes out as +14.9 (asymmetry 0.20) at U. That isn't given as a value, since the f shell may be partly filled, and this calculation can't be relied on for which of its orbitals are filled.", "By Löwdin's projections, Ag's d orbitals hold 9.83 electrons, and dxy + dx²−y² − (dxz + dyz)/2 − dz² is +0.03, with z along the axis of Vzz. These counts move charge from anions to cations, so they compare only between sites with like neighbours, and to about 0.03 electron. A positive imbalance makes Vzz more positive, but uneven p orbitals, which aren't counted, often outweigh it.", "At Tl, Te1 and Te2, a coarser mesh of k-points may change the gradient by up to a quarter, or by 0.04 × 10²¹ V/m² where it is small.", "The remaining notes are on the crystal's structure and ground state.", "The ground state's moments on uranium are the spins alone, without the orbital moments that spin–orbit coupling brings. The real moments on uranium, and their order, may be quite different, and in many such metals they vanish."]}, "run_times": {"this_property": ["r²SCAN+rVV10 single point with electric field gradients, 2 runs (12 atoms, spin-polarised): 2.2 min (576 k-points) and 3.9 min (288 k-points) on 16 vCPUs.", "r²SCAN+rVV10 single point (12 atoms, 288 k-points, spin-polarised): 3.2 min on 16 vCPUs (Intel Xeon).", "Together these used 2.5 vCPU-hours."]}}